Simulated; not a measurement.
{"formula": "Lu3Mg2CrS8", "space_group": "R-3m", "property": "band gap", "method": {"name": "HSE06, without phonons or spin–orbit coupling", "program": "dft", "known_error": "In our tests on 44 magnetic insulators of 3d metals, HSE06 missed the measured gap, mostly an edge of absorption, by 0.7 eV on average, and was usually too wide."}, "notes": ["Whether the gap is direct is judged in the zone of the magnetic cell, which is twice as large as the crystal's primitive cell and folds its bands.", "HSE06 can open a false gap in a magnetic chalcogenide, pnictide or intermetallic compound of V, Cr, Fe, Co or Ni that is really a metal, or make a real gap far too wide: in one of our tests three times the measured one.", "The remaining notes are on the crystal's structure and ground state.", "r²SCAN can choose the wrong magnetic order, or give one to a crystal that really has none."], "structure": {"cell": {"a": 7.644, "c": 18.498}, "sites": [["Lu", "9d", 0.5, 0, 0.5], ["Mg", "6c", 0, 0, 0.3744], ["Cr", "3a", 0, 0, 0], ["S", "6c", 0, 0, 0.2442], ["S", "18h", 0.1531, 0.8469, 0.079]], "relaxed_in": "r²SCAN", "starting_structure": "a calculated one from the Materials Project"}, "values": {"band_gap_eV": 2.43, "gap_type": "indirect", "least_direct_gap_eV": 2.74}, "ground_state": {"method": "r²SCAN", "program": "dft", "energy_above_hull_meV_per_atom": 38, "band_gap_eV": 1.74, "magnetic_order": "antiferromagnetic"}, "run_times": {"this_property": ["HSE06 single point with band energies (28 atoms, 16 k-points, bands at 2 k-points, spin-polarised): 57 s on 32 vCPUs (AMD EPYC)."]}}